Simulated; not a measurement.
{"formula": "Li2CaGeO4", "space_group": "I-42m", "property": "piezoelectric response", "method": {"name": "r²SCAN, from the Berry phases and stresses of strained cells, the Born charges and the vibrations at Γ, at 0 K", "program": "dft", "known_error": "In our tests of r²SCAN on three crystals like wurtzite, d₃₃ was 2 to 20% from the measured one, and a soft crystal's coefficients, or those whose electrons' and atoms' parts largely cancel, can be much further off."}, "notes": ["The coefficients are the independent ones of one domain, in Voigt's notation, with x along a and y in the plane of a and b. e is for a held strain, and d for a free crystal. Both change sign in the inverted crystal.", "The remaining notes are on the crystal's structure and ground state.", "The gap in r²SCAN is typically 20 to 30% too narrow, by our tests."], "structure": {"cell": {"a": 5.124, "c": 6.583}, "sites": [["Li", "4d", 0, 0.5, 0.25], ["Ca", "2a", 0, 0, 0], ["Ge", "2b", 0, 0, 0.5], ["O", "8i", 0.2019, 0.2019, 0.3508]], "relaxed_in": "r²SCAN", "starting_structure": "a measured one from the Crystallography Open Database"}, "values": {"largest_longitudinal_e_C_per_m2": 1.08, "largest_longitudinal_d_pC_per_N": 11.4, "largest_shear_d_pC_per_N": 39.9, "size_of_hydrostatic_d_pC_per_N": 0.0, "largest_longitudinal_g_mV_m_per_N": 109, "largest_thickness_coupling_k2_percent": 7.8, "largest_shear_thickness_coupling_k2_percent": 22.2, "largest_clamped_film_e31f_C_per_m2": 1.76, "largest_harvesting_figure_GPa": 29.3, "e_C_per_m2": {"e14": -0.57, "e36": -1.67}, "d_pC_per_N": {"d14": -9.7, "d36": -39.9}, "elastic_constants_GPa": {"C11": 224, "C12": 51.7, "C13": 66.9, "C33": 92.2, "C44": 59.1, "C66": 41.7}}, "ground_state": {"method": "r²SCAN", "program": "dft", "energy_above_hull_meV_per_atom": 0, "magnetic_order": "none"}, "notes_on_the_results": {"notes": ["The longitudinal e is largest in size along (x, y, z) = (0.58, 0.58, 0.58), at −1.08 C/m². Of that, +0.31 comes from the electrons with the atoms held, and −1.39 from the atoms' shifts.", "A plate's most nearly longitudinal thickness vibration has a coupling k² of up to 7.8%, with the plate's normal along (x, y, z) = (0.56, 0.56, 0.62). Along it, the static permittivity with the cell held is 9.7, and the stiffness against stretching is 169 GPa. A shear thickness vibration's k² is up to 22.2%, with the normal along (x, y, z) = (0.77, 0.00, 0.64). Its motion is along (x, y, z) = (0.00, 1.00, 0.00), with an e of 1.10 C/m² in size and a stiffness at zero field of 48.8 GPa. The static permittivity along that normal is 9.8.", "In a film that its substrate holds in the plane, the transverse coefficient e₃₁,f, which is the charge on its faces for a stretch in the plane, is up to 1.76 C/m² in size, with the film's normal along (x, y, z) = (0.45, 0.45, 0.77). With that normal, e₃₁,f is +1.76 C/m² for a stretch along (x, y, z) = (0.71, −0.71, 0.00), against +0.02 for one across that. Of the +1.76, −0.30 comes from the electrons with the atoms held, and +2.06 from the atoms' shifts. The harvesting figure e₃₁,f²/ε is up to 29.3 GPa, with the normal along (x, y, z) = (0.50, 0.50, 0.71), where e₃₁,f is 1.73 C/m² in size and the film's relative permittivity is 11.6.", "In size, the largest longitudinal d is 11.4 pC/N, along (x, y, z) = (0.58, 0.58, 0.58). The largest voltage coefficient g of a plate with electrodes on its faces, which is d over the free crystal's permittivity, both along its normal, is 109 mV m/N, along (x, y, z) = (0.62, 0.62, 0.47). The largest shear coefficient of any cut is 39.9 pC/N in size, with the field along c, and the shear in the plane normal to the field. The crystal isn't polar, so an equal pressure on all sides gives no polarisation."]}, "run_times": {"this_property": ["r²SCAN DFPT Γ-point phonons, permittivity and Born charges with their ground state (8 atoms, 5×5×5 k-mesh, further k-points of its own for the field's response): 22 s on 4 vCPUs (AMD EPYC).", "r²SCAN single point with Berry-phase polarisation, 5 runs (8 atoms, 5×5×5 k-mesh): 5 to 7 s each on 4 vCPUs (AMD EPYC), summing to 30 s.", "Together these used 3.5 vCPU-minutes."]}}